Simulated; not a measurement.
{"material": "amorphous As₂₉Ge₂₇Te₄₄", "family": "selector and phase-change alloys", "design": {"base": "Te", "second": "As", "second_percent": 29, "third": "Ge", "third_percent": 27, "fourth": null, "fourth_percent": 0}, "nominal_atomic_percent": {"As": 29.0, "Ge": 27.0, "Te": 44.0}, "method": "One cell of this glass, which learned potentials quenched from the melt and DFT then relaxed. One cell's values scatter about the glass's. The melts were cooled under a load, which was chosen to bring six trial glasses near their measured densities. So fast a quench leaves more disorder than a real glass has, and the composition may really crystallise or unmix. VASP then calculated the cells in r²SCAN+rVV10 at one k-point, without spin. A cell counts as relaxed if no force is over 0.15 eV/Å. A learned potential proposes how the ions follow a strain or a field, and directions in which it slides are pinned. That can leave one cell's modulus a fifth too high. The moduli are Voigt's averages, an upper bound. Neighbours are counted within 0.4 Å of the sum of their covalent radii but not across four-membered rings, and their means are over the atoms. The mean bond length averages each kind of bond's median. The formation energy is from the elements' crystals and molecules, whose runs had their own cutoff and k-meshes, with no correction. The electrons' responses are plain r²SCAN's. The spectrum is of independent electrons on a finer mesh, with the empty bands raised by HSE06's shift. Tauc's line is fitted where α is 100,000 to 400,000 per cm. The index is at 1550 nm, from that spectrum alone. The index leaves out the defects' absorption, below the Tauc gap or under 0.25 eV in r²SCAN. A nearly gapless cell's index can be a fifth from the others'.", "check_against_measurements": {"summary": "Against measurements on chalcogenide films and glasses, this method's mean error, and its root-mean-square error in a change, were: density 3% low and 4% (32 cases, and 1 with no value); Young's modulus 14% low and 20% (32 cases); index 7% high and 11% (18 cases); dielectric constant κ 4% high and 24% (8 cases, and 2 with no value); Tauc gap 22% low and 29% (27 cases). Over amorphous materials of all sorts, they were 1% high and 2% for 50 bond lengths, and 1% high and 13% for 53 coordination numbers. Between like materials the Tauc gap did no better than predicting no change. There were too few cases to judge dielectric constant κ. No formation energy or thermal conductivity was compared.", "properties": {"density": {"bar": "met", "least_change_taken_as_resolved": "10%"}, "Young's modulus": {"bar": "missed, with an error in a change of 20%, against a bar of 13% and 44% for predicting no change", "least_change_taken_as_resolved": "22%"}, "refractive index": {"bar": "missed, with an error in a change of 11%, against a bar of 3.5% and 22% for predicting no change", "least_change_taken_as_resolved": "13%"}, "mean bond length": {"bar": "missed, with an error in a change of 2.7% among films, against a bar of 2% and 22% for predicting no change", "least_change_taken_as_resolved": "4%"}, "mean coordination number": {"bar": "missed, with an error in a change of 13% (15% among films), against a bar of 10% and 69% for predicting no change", "least_change_taken_as_resolved": "17%"}}, "failed": {"Tauc gap, between like materials": "an error in a change of 29%, against a bar of 9% and 24% for predicting no change"}}, "atoms_in_the_cell": {"As": 30, "Ge": 28, "Te": 45}, "density_g_per_cm3": 5.169, "youngs_modulus_gpa": 24.679, "mean_coordination": 2.874, "mean_bond_length_angstrom": 2.595, "formation_energy_ev_per_atom": 0.064, "bulk_modulus_gpa": 18.595, "shear_modulus_gpa": 9.649, "failures": [], "structure_from_the_learned_potential": {"cubic_cell_side_angstrom": 14.676, "positions_angstrom": {"As": [[0.598, 6.515, 12.435], [8.597, 3.409, 13.543], [3.955, 14.437, 8.896], [1.036, 5.972, 1.062], [0.766, 1.394, 12.803], [4.882, 5.882, 1.641], [12.717, 2.207, 4.724], [12.772, 14.445, 9.786], [5.512, 12.706, 5.473], [9.654, 11.464, 11.951], [8.852, 9.334, 10.879], [2.307, 6.519, 3.074], [9.565, 2.34, 10.06], [2.122, 7.496, 14.118], [5.312, 10.346, 7.584], [7.769, 7.325, 3.312], [11.771, 8.086, 12.402], [0.017, 14.374, 7.1], [11.712, 11.271, 10.604], [12.624, 1.175, 0.971], [7.216, 6.332, 1.088], [11.205, 8.877, 10.135], [14.607, 2.08, 6.349], [10.439, 12.31, 8.778], [8.633, 9.231, 0.07], [3.224, 3.726, 13.175], [13.09, 6.006, 3.851], [13.119, 6.062, 9.71], [14.004, 3.228, 0.777], [1.415, 13.351, 5.325]], "Ge": [[0.404, 0.597, 10.47], [0.509, 7.027, 4.709], [4.032, 5.92, 13.973], [12.057, 4.721, 0.737], [4.619, 3.511, 2.258], [10.661, 9.966, 13.57], [11.393, 1.485, 8.6], [13.683, 14.58, 13.731], [5.803, 9.061, 11.383], [3.453, 13.338, 6.717], [6.223, 9.271, 3.068], [2.839, 8.857, 2.665], [6.621, 3.213, 5.493], [10.106, 13.152, 1.34], [12.64, 13.426, 6.124], [14.14, 12.08, 13.359], [13.093, 3.104, 8.012], [8.248, 4.112, 1.22], [0.503, 6.944, 8.732], [5.815, 0.945, 14.378], [7.062, 11.614, 2.714], [7.245, 7.026, 7.48], [2.266, 14.084, 12.83], [13.7, 0.558, 3.092], [8.448, 3.887, 8.48], [8.575, 10.678, 8.859], [6.126, 0.82, 8.322], [4.28, 11.586, 13.901]], "Te": [[5.925, 6.483, 12.289], [7.843, 11.824, 0.196], [6.356, 11.932, 9.401], [7.9, 0.311, 10.19], [12.052, 5.412, 7.388], [8.674, 6.186, 9.623], [2.351, 6.576, 10.514], [4.956, 13.14, 2.917], [11.599, 0.176, 12.097], [6.934, 2.32, 2.598], [9.84, 8.644, 2.28], [12.059, 11.189, 0.698], [9.252, 3.927, 6.015], [12.849, 12.874, 3.606], [14.239, 8.968, 12.462], [10.749, 0.536, 6.224], [14.214, 9.235, 8.168], [13.251, 7.122, 1.398], [1.454, 5.651, 6.705], [8.49, 9.291, 6.683], [5.841, 3.417, 8.373], [0.651, 10.101, 2.321], [0.117, 9.538, 5.267], [4.812, 14.011, 12.324], [14.065, 3.68, 10.339], [5.358, 5.58, 5.185], [10.395, 4.159, 2.659], [7.098, 0.038, 6.023], [2.812, 11.064, 7.829], [3.594, 3.443, 4.636], [5.103, 8.06, 8.913], [4.763, 9.095, 0.872], [2.871, 2.338, 0.704], [5.643, 2.958, 12.562], [1.791, 12.508, 0.211], [4.279, 9.408, 4.783], [2.342, 1.846, 9.114], [9.223, 12.461, 3.819], [3.326, 9.967, 11.99], [1.177, 12.767, 10.83], [11.038, 4.336, 13.081], [11.722, 11.149, 6.84], [1.668, 0.531, 3.458], [8.566, 0.796, 13.923], [14.578, 3.821, 3.328]]}}, "structure_relaxed_by_dft": {"cubic_cell_side_angstrom": 14.766, "positions_angstrom": {"As": [[0.556, 6.566, 12.598], [8.727, 3.505, 13.562], [3.89, 14.586, 8.859], [1.14, 5.848, 1.168], [0.67, 1.436, 12.845], [4.945, 5.883, 1.712], [12.638, 2.016, 4.699], [12.859, 14.524, 9.776], [5.604, 12.945, 5.454], [9.749, 11.541, 11.93], [8.92, 9.416, 10.826], [2.408, 6.462, 3.198], [9.585, 2.345, 10.04], [2.124, 7.46, 14.308], [5.244, 10.471, 7.64], [7.856, 7.424, 3.306], [11.891, 8.172, 12.396], [14.735, 14.32, 7.093], [11.797, 11.347, 10.567], [12.575, 1.17, 0.952], [7.229, 6.44, 1.074], [11.27, 8.948, 10.117], [14.587, 1.917, 6.285], [10.547, 12.344, 8.695], [8.694, 9.302, 14.696], [3.36, 3.658, 13.33], [13.219, 6.005, 3.937], [13.236, 6.038, 9.75], [14.108, 3.147, 0.866], [1.431, 13.456, 5.239]], "Ge": [[0.395, 0.575, 10.523], [0.587, 6.955, 4.849], [4.058, 5.888, 14.143], [12.242, 4.764, 0.746], [4.761, 3.498, 2.405], [10.761, 10.054, 13.575], [11.386, 1.399, 8.575], [13.663, 14.707, 13.772], [5.761, 9.261, 11.743], [3.495, 13.593, 6.611], [6.252, 9.382, 3.083], [2.824, 8.831, 2.712], [6.41, 3.524, 5.58], [10.164, 13.23, 1.324], [12.707, 13.331, 6.089], [14.158, 12.201, 13.453], [13.071, 3.021, 7.962], [8.348, 4.243, 1.163], [0.602, 6.75, 8.825], [5.914, 0.897, 14.546], [7.089, 11.707, 2.646], [7.126, 7.386, 7.779], [2.181, 14.198, 12.981], [13.667, 0.425, 3.03], [8.501, 3.829, 8.355], [8.62, 10.796, 8.836], [6.083, 0.892, 8.345], [4.173, 11.749, 14.048]], "Te": [[5.91, 6.576, 12.428], [7.892, 11.917, 0.121], [6.408, 12.103, 9.334], [7.846, 0.414, 10.263], [12.032, 5.363, 7.455], [8.681, 6.175, 9.505], [2.368, 6.398, 10.725], [5.034, 13.32, 2.899], [11.613, 0.143, 12.077], [7.127, 2.39, 2.541], [9.87, 8.735, 2.137], [12.146, 11.281, 0.611], [9.421, 3.62, 5.979], [12.95, 12.766, 3.571], [14.366, 9.056, 12.466], [10.802, 0.374, 6.165], [14.733, 9.179, 8.389], [13.53, 7.097, 1.496], [1.543, 5.474, 6.782], [8.419, 9.381, 6.645], [5.847, 3.503, 8.335], [0.59, 9.977, 2.383], [0.329, 9.471, 5.482], [4.722, 14.132, 12.416], [14.024, 3.604, 10.302], [5.868, 6.244, 5.841], [10.493, 4.49, 2.633], [7.069, 0.279, 6.01], [2.802, 11.341, 7.85], [3.771, 3.101, 4.765], [5.012, 8.304, 9.214], [4.743, 9.197, 0.918], [3.051, 2.315, 0.779], [5.848, 2.972, 12.826], [1.667, 12.612, 0.281], [4.223, 9.629, 4.76], [2.255, 1.896, 9.103], [9.259, 12.492, 3.783], [3.196, 10.068, 12.173], [1.177, 12.855, 10.934], [11.23, 4.435, 13.187], [11.867, 11.02, 6.891], [1.512, 0.666, 3.503], [8.717, 0.901, 14.01], [14.645, 3.752, 3.405]]}}, "run_times": ["melt and quench on a learned NEP in LAMMPS, and an anneal on PET-MAD-S 1.6, 6 runs (97 to 103 atoms): 1,050 to 1,149 s each on 4 vCPUs (AMD EPYC).", "r²SCAN+rVV10 relaxation in VASP, 6 runs (97 to 103 atoms): 511 to 1,363 s each on 16 vCPUs (AMD EPYC).", "r²SCAN response to a field in VASP, 4 runs (97 to 103 atoms): 2,114 to 4,054 s each on 16 vCPUs (AMD EPYC).", "r²SCAN+rVV10 force constants in VASP, 4 runs (97 to 103 atoms): 483 to 816 s each on 16 vCPUs (AMD EPYC, Intel Xeon).", "r²SCAN+rVV10 elastic constants in VASP, 6 runs (97 to 103 atoms): 776 to 1,310 s each on 16 vCPUs (AMD EPYC, Intel Xeon).", "HSE06 levels in VASP, 4 runs (97 to 103 atoms): 196 to 278 s each on 16 vCPUs (AMD EPYC).", "r²SCAN optical spectrum in VASP, 4 runs (97 to 103 atoms): 390 to 652 s each on 16 vCPUs (AMD EPYC, Intel Xeon)."]}